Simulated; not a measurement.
{"material": "amorphous InGaZnO₄", "defect": "Ni in place of In", "method": "These results are calculated by density functional theory, in the hybrid HSE06 unless a key names another functional. The film is modelled by 6 periodic cells, with no surface, which were chosen from 8 for a low energy and a wide gap. First the learned potential PET-MAD-S 1.6 quenched them from the melt at about 60 K/ps, with springs to keep hot anions from pairing. r²SCAN then aged each by keeping whichever of over 100 local disturbances lowered it, and r²SCAN+rVV10 relaxed it to zero stress. Plain r²SCAN then relaxed its atoms once more. Each site is a random In atom of a cell. The film only relaxes about the defect, and isn't melted or annealed with it, so an impurity that was there during growth may be bonded otherwise. Our plane-wave PAW DFT code relaxed each charge at fixed volume and spin, first in r²SCAN (500 eV) from distorted starts and from the neighbouring charges' structures, and then in HSE06 (450 eV) from the best of those, at the k-point (¼, ¼, ¼), with Γ too for the band edges. Spin–orbit coupling and zero-point motion are left out. Charged cells have Kumagai and Oba's correction, and vertical levels that of Gake et al., both in our own code, with the film's dielectric constants from perturbation theory in r²SCAN, at Γ in one to three of its cells.", "known_error": "In our tests, mostly on vacancies, H and main-group guests in oxides and nitrides, a site's thermodynamic level in HSE06 moved by 0.05 eV in VASP at the same structures (root mean square), by 0.2 in a cell four times as large, and by 0.2 with 60% more starts, which moved a mean of six sites by 0.1. Most hardly moved, and a few by 1 eV or more. Those starts moved HSE06's vertical levels by 0.4 eV, and formation energies in both HSE06 and r²SCAN by 0.2, apart from two sites in Si₃N₄. Where we compared them, HSE06's gaps of such cells lay from about 1.5 eV under measured ones (SiO₂ and AlN) to about 1 over (Nb₂O₅), so whether a level near an edge is in a real film's gap isn't settled.", "check_against_measurements": "In HSE06, eleven vertical levels in amorphous oxides were 0.9 eV from measured absorption, photoemission and detrapping energies (root mean square), which misses our bar of 0.6, though an absorption also has the attraction that these leave out. The error in a change was 1.2 eV, against 2.1 for predicting none. HSE06's thermodynamic levels in two silicate glasses failed against redox potentials in melts: under 80% of pairs were in order, and changes were worse than predicting none. A melt compensates each charge and these cells don't, and the errors follow the defect's charge, by about 1 eV for each unit.", "definitions": "A level is the Fermi level at which two relaxed charges are equal in energy, whatever barrier lies between them. A vertical level keeps the atoms of its first charge, and has no attraction between electron and hole. Each method's edges are its own highest filled and lowest empty levels of the same cell with nothing added. They can be tail states, and they and the film's own traps can lie on the miscoordinated atoms that a fast quench leaves. U is the level at which a charge gains an electron less that at which it loses one. It is given only at sites where every carrier is on or beside the defect, and the spin on the Ni changes in both steps with no bond between anions made or broken, so its mean needn't be the difference of the mean levels. A carrier counts as spread if under about half of it lies in a sphere of 15 atoms' volume. So small a cell can't hold a shallow, hydrogen-like state. A state with no unpaired electron is spin-restricted. Each method has its own state of each charge, which is the lowest that it found, except that one with a spread carrier has to be 0.7 eV lower to count, and one with a carrier trapped elsewhere 0.5 eV. Charges that weren't tried can be lower, as the film itself can trap further carriers. A bond is any contact within 0.45 Å of the covalent radii's sum that no third atom bridges at over 80°. Formation energies have the Fermi level at the method's own valence edge, and exchange atoms with fcc Ni and tetragonal In. They leave out what the glass itself gained, where undoing the defect shows a gain. If the Ni held all the change, its formal valence would be the charge plus 3. An atom's spin or share is that in its Voronoi cell.", "charges_tried": ["+1", "0", "−1", "−2"], "site": "4 of 6", "place_angstrom": [6.26, 4.55, 12.26], "bonds_of_the_In_that_was_there_in_r2scan": "O at 2.03, O at 2.05, O at 2.16, O at 2.18, O at 2.42, O at 2.49 Å", "the_host_cells_atoms_by_number_of_bonds_in_r2scan": {"Ga": {"4": 9, "5": 5, "6": 1}, "In": {"5": 5, "6": 10}, "O": {"3": 24, "4": 36}, "Zn": {"4": 11, "5": 4}}, "structure_before_relaxing_made_from_the_r2scan_host": {"lattice_angstrom": [[10.903, -0.011, -0.027], [-0.012, 10.698, -0.102], [-0.027, -0.1, 10.955]], "positions_angstrom": {"Ga1": [5.69, 5.49, 4.15], "Ga2": [9.83, 1.01, 4.79], "Ga3": [9.52, 4.23, 11.1], "Ga4": [4.11, -0.54, 3.29], "Ga5": [3.78, 9.61, 0.17], "Ga6": [2.34, 6.7, 9.95], "Ga7": [9.78, 8.36, 5.24], "Ga8": [8.16, 7.44, -0.08], "Ga9": [10.02, 4.22, 5.88], "Ga10": [1.46, 1.82, 6.13], "Ga11": [1.55, 4.39, 7.52], "Ga12": [-0.01, 6.71, 0.47], "Ga13": [7.14, 2.9, 5.71], "Ga14": [5.01, 8.21, 5.47], "Ga15": [5.27, 1.11, 8.09], "In16": [8.59, 1.51, 8.51], "In17": [2.72, 9.09, 8.07], "In18": [7.21, 10.22, 10.59], "In19": [3.75, 6.66, 1.92], "In20": [1.58, 0.93, 1.96], "In21": [7.14, 10.53, 5.3], "In22": [9.68, 1.56, 0.81], "In23": [7.26, 4.57, 8.95], "In24": [11.16, 9.44, 10.3], "In25": [0.88, 8.36, 2.6], "In26": [9.12, 5.59, 3.28], "In27": [4.13, 5.8, 7.1], "In28": [4.2, 4.17, -1.23], "In29": [3.87, 2.98, 3.33], "O30": [9.85, 7.59, 10.16], "O31": [3.21, 2.49, 10.66], "O32": [10.76, 5.06, 7.33], "O33": [8.02, 0.63, 1.49], "O34": [9.54, 3.87, 1.92], "O35": [7.96, 1.67, 4.49], "O36": [6.08, 3.6, 10.45], "O37": [9.01, 0.54, 6.68], "O38": [3.69, 0.23, 8.37], "O39": [5.23, 7.38, 3.78], "O40": [9.3, 10.7, 9.89], "O41": [10.69, 9.85, 1.39], "O42": [1.63, 2.57, 7.81], "O43": [3.7, 7.79, 6.78], "O44": [4.45, 4.93, 2.85], "O45": [3.91, 9.66, 4.97], "O46": [2.21, 10.51, 0.02], "O47": [7.72, 8.63, 1.25], "O48": [5.56, 3.63, 4.93], "O49": [2.52, 4.99, 6.0], "O50": [9.61, 8.48, 7.1], "O51": [2.04, 9.99, 3.12], "O52": [8.32, 4.37, 5.25], "O53": [5.74, 2.71, 2.07], "O54": [2.07, 6.73, 3.03], "O55": [0.3, 5.04, -0.19], "O56": [-0.04, 4.95, 4.36], "O57": [3.71, 8.11, 9.82], "O58": [3.05, 5.4, 11.16], "O59": [10.59, 1.43, 3.07], "O60": [8.25, 6.23, 7.98], "O61": [0.65, 8.06, 4.85], "O62": [8.11, 5.48, 10.88], "O63": [6.79, 0.59, 8.94], "O64": [1.24, 7.59, 8.7], "O65": [5.65, 6.68, 0.85], "O66": [0.68, 2.01, 0.3], "O67": [3.73, 1.06, 2.41], "O68": [1.96, 3.17, 2.44], "O69": [5.79, 6.15, 5.9], "O70": [6.55, 8.85, 6.33], "O71": [7.79, 3.18, 7.49], "O72": [5.41, 5.67, 8.77], "O73": [10.7, 2.55, 5.58], "O74": [2.7, 5.26, 8.66], "O75": [1.02, 10.36, 8.58], "O76": [4.71, 2.93, 8.02], "O77": [8.9, 2.84, 10.13], "O78": [7.13, 5.43, 2.98], "O79": [0.73, 0.15, 5.84], "O80": [7.06, 8.27, 9.62], "O81": [9.15, 9.87, 4.26], "O82": [2.93, 2.13, 5.09], "O83": [6.08, 10.27, 3.39], "O84": [8.66, 7.05, 4.75], "O85": [10.09, 7.01, 2.05], "O86": [5.94, 1.32, 6.31], "O87": [4.17, 8.82, 1.79], "O88": [1.47, 7.77, 0.44], "O89": [5.23, 10.69, 0.02], "Zn90": [7.69, 8.19, 7.76], "Zn91": [10.29, 6.86, 8.16], "Zn92": [1.55, 6.1, 4.72], "Zn93": [0.2, 3.35, 3.21], "Zn94": [1.78, 3.77, 0.58], "Zn95": [10.51, 10.23, 7.29], "Zn96": [5.43, 7.18, 9.97], "Zn97": [4.33, 2.7, 6.2], "Zn98": [8.96, 9.74, 2.29], "Zn99": [1.98, 9.57, 5.04], "Zn100": [7.74, 6.07, 6.13], "Zn101": [6.83, 1.35, 2.84], "Zn102": [2.18, 1.23, 9.48], "Zn103": [4.72, 1.74, 0.7], "Zn104": [6.16, 8.3, 2.34], "Ni105": [6.26, 4.55, 12.26]}}, "gap_in_hse06_ev": 2.78, "gap_in_r2scan_ev": 1.63, "levels": [{"charges": "+1/0", "above_valence_edge_in_hse06_ev": 0.69, "below_conduction_edge_in_hse06_ev": 2.09, "above_valence_edge_in_r2scan_ev": 0.06, "notes_on_hse06": ["Here the spin changes on the atoms beside the Ni, and hardly on the Ni itself."]}, {"charges": "0/−1", "above_valence_edge_in_hse06_ev": 1.64, "below_conduction_edge_in_hse06_ev": 1.14, "above_valence_edge_in_r2scan_ev": 1.34}, {"charges": "−1/−2", "above_valence_edge_in_hse06_ev": null, "below_conduction_edge_in_hse06_ev": null, "notes_on_hse06": ["Here there is no value, as a carrier is spread over the cell at charge −2."]}], "vertical_levels": [{"from_charge": "+1", "to_charge": "0", "above_valence_edge_in_hse06_ev": 2.33, "below_conduction_edge_in_hse06_ev": 0.46}, {"from_charge": "0", "to_charge": "−1", "above_valence_edge_in_hse06_ev": 2.87, "below_conduction_edge_in_hse06_ev": -0.08, "notes_on_hse06": ["Here it lies within the conduction band."]}, {"from_charge": "−1", "to_charge": "0", "above_valence_edge_in_hse06_ev": 0.63, "below_conduction_edge_in_hse06_ev": 2.16}], "states_in_hse06": [{"charge": "+1", "unpaired_electrons": 2, "carriers": "on or beside the defect", "lowest_of_the_charges_tried_at_fermi_levels": "below 0.69 eV", "formation_energy_in_r2scan_ev": 2.26, "correction_included_in_hse06_ev": 0.04, "bonds_of_the_added_Ni": "O at 1.82, O at 1.83, O at 1.84, O at 1.89, O at 2.21 Å", "atoms_with_most_spin": [{"atom": "Ni105", "spin": 0.93}, {"atom": "O53", "spin": 0.68, "from_the_added_atom_angstrom": 1.8, "bonds": "Ni at 1.84, Zn at 2.10, Zn at 2.25 Å"}, {"atom": "O36", "spin": 0.27, "from_the_added_atom_angstrom": 1.8, "bonds": "Ni at 1.82, In at 2.10, In at 2.21 Å"}], "other_minima": [{"uncorrected_energy_over_this_in_hse06_ev": 0.0, "unpaired_electrons": 4, "carriers": "some trapped elsewhere in the film"}, {"uncorrected_energy_over_this_in_hse06_ev": 0.43, "unpaired_electrons": 0}], "unpaired_electrons_tried_in_either_method": [0, 2, 4], "starts": {"HSE06": 3, "r²SCAN": 21}, "largest_force_ev_per_angstrom": 0.04, "relaxed_positions_of_atoms_that_moved_over_0.15_angstrom": {"In20": [1.32, 0.88, 1.9], "In22": [9.47, 1.74, 0.84], "In29": [3.65, 3.0, 3.55], "O36": [6.04, 3.84, 10.59], "O44": [4.31, 4.81, 2.97], "O51": [2.23, 10.17, 3.01], "O53": [6.27, 3.04, 1.56], "O65": [5.76, 6.56, 0.86], "O66": [0.5, 2.04, 0.31], "O67": [4.56, 1.3, 2.72], "O68": [1.9, 2.95, 2.44], "O77": [8.81, 2.96, 10.06], "O78": [7.05, 5.36, 2.82], "O82": [2.9, 2.1, 5.26], "O83": [6.2, 10.06, 3.46], "Zn101": [6.66, 1.27, 2.89], "Ni105": [6.44, 4.73, 12.12]}}, {"charge": "0", "unpaired_electrons": 1, "carriers": "on or beside the defect", "lowest_of_the_charges_tried_at_fermi_levels": "above 0.69 eV and below 1.64 eV", "formation_energy_in_r2scan_ev": 2.32, "bonds_of_the_added_Ni": "O at 1.81, O at 1.83, O at 1.91, O at 1.92 Å", "atoms_with_most_spin": [{"atom": "Ni105", "spin": 1.0}], "other_minima": [{"uncorrected_energy_over_this_in_hse06_ev": 0.35, "unpaired_electrons": 3}, {"uncorrected_energy_over_this_in_hse06_ev": 0.78, "unpaired_electrons": 3}], "unpaired_electrons_tried_in_either_method": [1, 3], "starts": {"HSE06": 4, "r²SCAN": 15}, "largest_force_ev_per_angstrom": 0.006, "relaxed_positions_of_atoms_that_moved_over_0.15_angstrom": {"O36": [6.09, 3.72, 10.57], "O44": [4.04, 5.02, 3.37], "O53": [5.74, 2.98, 1.99], "O61": [0.54, 8.21, 4.7], "O65": [5.69, 6.34, 0.87], "O78": [7.0, 5.22, 2.86], "Zn92": [1.8, 5.76, 4.45], "Zn101": [6.84, 1.54, 2.83], "Zn104": [6.23, 8.47, 2.46], "Ni105": [6.39, 4.5, 12.19]}}, {"charge": "−1", "unpaired_electrons": 2, "carriers": "on or beside the defect", "lowest_of_the_charges_tried_at_fermi_levels": "above 1.64 eV", "formation_energy_in_r2scan_ev": 3.66, "correction_included_in_hse06_ev": 0.18, "bonds_of_the_added_Ni": "O at 1.93, O at 1.93, O at 2.09, O at 2.10, O at 2.35 Å", "atoms_with_most_spin": [{"atom": "Ni105", "spin": 1.76}], "other_minima": [{"uncorrected_energy_over_this_in_hse06_ev": 0.67, "unpaired_electrons": 0}], "unpaired_electrons_tried_in_either_method": [0, 2], "starts": {"HSE06": 2, "r²SCAN": 14}, "largest_force_ev_per_angstrom": 0.021, "relaxed_positions_of_atoms_that_moved_over_0.15_angstrom": {"O44": [4.02, 5.02, 3.42], "O53": [5.64, 2.91, 2.06], "O61": [0.55, 8.22, 4.74], "O65": [5.64, 6.54, 0.91], "O83": [6.06, 10.45, 3.39], "Zn92": [1.9, 5.62, 4.41], "Zn101": [6.78, 1.54, 2.84], "Zn104": [6.19, 8.08, 2.25], "Ni105": [6.44, 4.54, 12.15]}}, {"charge": "−2", "unpaired_electrons": 1, "carriers": "some spread over the cell", "bonds_of_the_added_Ni": "O at 1.93, O at 1.93, O at 2.09, O at 2.11, O at 2.31 Å", "atoms_with_most_spin": [{"atom": "Ni105", "spin": 1.75}], "other_minima": [{"uncorrected_energy_over_this_in_hse06_ev": 0.01, "unpaired_electrons": 3}], "unpaired_electrons_tried_in_either_method": [1, 3], "starts": {"HSE06": 4, "r²SCAN": 18}, "largest_force_ev_per_angstrom": 0.018, "relaxed_positions_of_atoms_that_moved_over_0.15_angstrom": {"O44": [4.01, 5.03, 3.42], "O53": [5.64, 2.91, 2.06], "O61": [0.55, 8.21, 4.74], "O65": [5.64, 6.54, 0.91], "O83": [6.05, 10.45, 3.39], "Zn92": [1.9, 5.63, 4.41], "Zn101": [6.78, 1.54, 2.84], "Zn104": [6.18, 8.1, 2.25], "Ni105": [6.44, 4.55, 12.15]}}]}